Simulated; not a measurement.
{"formula": "Nb2Rh2GaSb", "space_group": "I-42d", "property": "infrared spectrum", "method": {"name": "r²SCAN, from the harmonic vibrations at Γ and the Born charges", "program": "dft", "known_error": "In our tests of r²SCAN on 200 measured infrared and Raman lines of 41 crystals, half of the frequencies were within 1.6% and nine in ten within 7%, soft ones worst, but no intensity was compared with a measurement."}, "notes": ["By symmetry, the optical modes are 2A1 + 4B1, seen in Raman spectra alone; 4B2 + 10E, seen in both Raman and infrared spectra; and 3A2, seen in neither.", "Only a few kinds of bond are examined in naming a mode's motion, so it may also stretch others.", "The lines are at their harmonic, transverse frequencies. Stability away from Γ wasn't calculated. Intensities are areas, averaged over directions and for a mole of the formula as it's written. A relative one has the largest as 100, and is null where symmetry forbids the line. Brackets give the direction of the field that is absorbed. Only the main shares of the kinetic energy are given.", "The values leave out spin–orbit coupling.", "The remaining notes are on the crystal's structure and ground state.", "In an intermetallic compound, boride, carbide or silicide of a transition metal, the gap in r²SCAN can be too wide as well as too narrow."], "structure": {"cell": {"a": 6.069, "c": 12.111}, "sites": [["Nb", "8c", 0, 0, 0.2441], ["Rh", "8d", 0.2461, 0.25, 0.125], ["Ga", "4a", 0, 0, 0], ["Sb", "4b", 0, 0, 0.5]], "relaxed_in": "r²SCAN", "starting_structure": "a calculated one from the Open Quantum Materials Database"}, "values": {"infrared_active_lines": 14, "strongest_line_cm-1": 229, "its_intensity_km_per_mol": 1277, "total_intensity_km_per_mol": 3122, "highest_polar_longitudinal_frequency_cm-1": 274, "lines": [{"frequency_cm-1": 114, "symmetry": "E (⊥ c)", "relative_intensity": 0, "raman_active": true, "kinetic_energy": "Sb 58%, Rh 31%"}, {"frequency_cm-1": 123, "symmetry": "E (⊥ c)", "relative_intensity": 0, "raman_active": true, "kinetic_energy": "Ga 32%, Rh 31%, Sb 25%"}, {"frequency_cm-1": 123, "symmetry": "B1", "relative_intensity": null, "raman_active": true, "kinetic_energy": "Sb 60%, Nb 25%"}, {"frequency_cm-1": 138, "symmetry": "E (⊥ c)", "relative_intensity": 0, "raman_active": true, "kinetic_energy": "Ga 57%, Nb 27%"}, {"frequency_cm-1": 143, "symmetry": "B2 (∥ c)", "relative_intensity": 0, "raman_active": true, "kinetic_energy": "Sb 44%, Rh 33%, Ga 20%"}, {"frequency_cm-1": 154, "symmetry": "B1", "relative_intensity": null, "raman_active": true, "kinetic_energy": "Ga 63%, Rh 20%"}, {"frequency_cm-1": 156, "symmetry": "E (⊥ c)", "relative_intensity": 1, "raman_active": true, "kinetic_energy": "Nb 58%, Rh 39%"}, {"frequency_cm-1": 175, "symmetry": "E (⊥ c)", "relative_intensity": 0, "raman_active": true, "kinetic_energy": "Nb 51%, Rh 40%"}, {"frequency_cm-1": 185, "symmetry": "A1", "relative_intensity": null, "raman_active": true, "kinetic_energy": "Rh 93%"}, {"frequency_cm-1": 185, "symmetry": "A2", "relative_intensity": null, "raman_active": false, "kinetic_energy": "Rh 98%"}, {"frequency_cm-1": 187, "symmetry": "E (⊥ c)", "relative_intensity": 3, "raman_active": true, "kinetic_energy": "Ga 49%, Nb 36%"}, {"frequency_cm-1": 194, "symmetry": "B2 (∥ c)", "relative_intensity": 2, "raman_active": true, "kinetic_energy": "Ga 43%, Nb 38%, Sb 15%"}, {"frequency_cm-1": 195, "symmetry": "A2", "relative_intensity": null, "raman_active": false, "kinetic_energy": "Nb 91%"}, {"frequency_cm-1": 200, "symmetry": "A1", "relative_intensity": null, "raman_active": true, "kinetic_energy": "Nb 93%"}, {"frequency_cm-1": 214, "symmetry": "B2 (∥ c)", "relative_intensity": 35, "raman_active": true, "kinetic_energy": "Rh 61%, Ga 24%"}, {"frequency_cm-1": 220, "symmetry": "E (⊥ c)", "relative_intensity": 35, "raman_active": true, "kinetic_energy": "Nb 39%, Ga 30%, Rh 30%"}, {"frequency_cm-1": 226, "symmetry": "B1", "relative_intensity": null, "raman_active": true, "kinetic_energy": "Rh 67%, Sb 24%", "motion": "stretches Rh–Sb"}, {"frequency_cm-1": 227, "symmetry": "A2", "relative_intensity": null, "raman_active": false, "kinetic_energy": "Rh 93%"}, {"frequency_cm-1": 229, "symmetry": "E (⊥ c)", "relative_intensity": 100, "raman_active": true, "kinetic_energy": "Rh 53%, Nb 25%, Sb 17%", "motion": "stretches Rh–Sb"}, {"frequency_cm-1": 238, "symmetry": "B1", "relative_intensity": null, "raman_active": true, "kinetic_energy": "Nb 62%, Ga 25%"}, {"frequency_cm-1": 239, "symmetry": "B2 (∥ c)", "relative_intensity": 43, "raman_active": true, "kinetic_energy": "Rh 68%, Sb 17%", "motion": "stretches Rh–Sb"}, {"frequency_cm-1": 244, "symmetry": "E (⊥ c)", "relative_intensity": 17, "raman_active": true, "kinetic_energy": "Nb 67%, Sb 17%"}, {"frequency_cm-1": 250, "symmetry": "E (⊥ c)", "relative_intensity": 7, "raman_active": true, "kinetic_energy": "Nb 44%, Sb 31%, Rh 25%", "motion": "stretches Rh–Sb"}]}, "ground_state": {"method": "r²SCAN", "program": "dft", "energy_above_hull_meV_per_atom": 3, "magnetic_order": "none"}, "notes_on_the_results": {"notes": ["The Born charges, as means over directions and each element's atoms, are 4.33 for Nb, −5.65 for Rh, 1.14 for Ga and 1.50 for Sb."]}, "run_times": {"this_property": ["r²SCAN DFPT Γ-point phonons, permittivity and Born charges with their ground state (12 atoms, 200 k-points, further k-points of its own for the field's response): 4.5 min on 16 vCPUs (Intel Xeon)."]}}